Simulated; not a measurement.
{"material": "AlN with Ca on 2.08% of the cation sites and O on 2.08% of the anion sites, stress-free", "series": ["AlN with 1 X on cation sites and 1 O on anion sites, in a cell of 48 formula units, stress-free: the element X changes", "Wurtzites with 1 Ca on cation sites and 1 O on anion sites, in a cell of 48 formula units, stress-free: the host changes", "AlN with n Ca on cation sites and n O on anion sites, in a cell of 48 formula units, stress-free: the number n changes"], "method": "Plane-wave PAW DFT in our DFT code, with static nuclei, in a neutral periodic cell of 48 formula units, Al47CaN47O. Structures were searched with the learned potential PET-MAD, which also proposed the steps, and relaxed on r²SCAN+rVV10's forces at the k-point (¼, ¼, ¼). Values in r²SCAN, PBEsol and LDA are each relaxed again in that functional, on its own lattice, and HSE06's are single points on the r²SCAN+rVV10 structures. Energies, gaps and charges are taken on four k-points that include Γ, after a search for lower electronic states, which also tries spin in the main method, and in the others if the gap is narrow. A gap is between the last filled and the first empty level there, a defect's included. The smooth cutoff is centred at 570 eV, or 510 eV in HSE06. The cell's size and c/a are free, and it keeps its hexagonal or cubic shape. The cations are in one fixed quasi-random arrangement. Coordinations are Hoppe's effective ones, with their weighted bond lengths. PET-MAD tried each compensating vacancy or guest anion on each site in turn, separately in each stress-free phase. The layered structure is the wurtzite's own cell, relaxed with each column's mean buckling held at zero, so it needn't be a minimum. Rock salt and zinc blende have a quasi-random arrangement of their own. Two cells' levels are lined up by the mean electrostatic potential at their N atoms. There is no vibrational, surface or interface energy.", "known_errors": ["The checks against measurements give mean differences, for r²SCAN+rVV10 unless another method is named. Our marks were set beforehand. A value's is in brackets, and changes between compositions or stresses have to be within 50% of their size, with 80% going the right way.", "The lattice constant a, against AlScN and GaScN films: 0.8% off on 13 values (mark 1%); the changes are 31% off; 9 of 9 go the right way. This met our marks.", "The ratio c/a, against AlScN, AlBN, GaScN and ZnMgO films: 0.9% off on 20 values (mark 1.5%); the changes are 33% off; 12 of 12 go the right way. This met our marks.", "The HSE06 gap, against AlScN, AlBN, AlYN and ZnMgO films: 12% off on 13 values (mark 10%); the changes are 39% off; 7 of 8 go the right way. This missed our marks.", "The dopant's share past which rock salt is lower than wurtzite, against where it first appears in films: 33% off on 4 values (mark 25%). This missed our marks. It's 49% against 35 to 40% in AlScN, 37% against 58% in ZnMgO, and 19% against 30% in AlCrN.", "Other dopants weren't checked, nor the effects of vacancies or strain.", "VASP's r²SCAN+rVV10 differs by 1% on 7 energies (of 339 meV per formula unit on average).", "In undoped crystals, on 33 energies (of 350 meV per formula unit on average), the differences from the RPA are 3% for r²SCAN+rVV10, 5% for r²SCAN, 9% for PBEsol, 6% for LDA and 4% for HSE06.", "A doped cell's stress-free phases are searched twice, the second time harder. So a lower form may remain.", "Another quasi-random arrangement of the dopants changed 36 energies between phases by 5% on average, and 27 meV per formula unit at most."], "energy_over_the_wurtzite_phase_meV_per_formula_unit": {"layered hexagonal (held flat)": {"r²SCAN+rVV10": 214.2, "r²SCAN": 224.0, "PBEsol": 180.1, "LDA": 176.5, "HSE06": 212.6, "methods_agree_on_the_sign": "yes"}, "rock salt": {"r²SCAN+rVV10": 310.7, "r²SCAN": 352.2, "PBEsol": 217.8, "LDA": 203.0, "HSE06": 302.9, "methods_agree_on_the_sign": "yes"}, "zinc blende": {"r²SCAN+rVV10": 53.7, "r²SCAN": 54.0, "PBEsol": 49.9, "LDA": 50.6, "HSE06": 57.9, "methods_agree_on_the_sign": "yes"}}, "lowest_of_these": {"r²SCAN+rVV10": "wurtzite", "r²SCAN": "wurtzite", "PBEsol": "wurtzite", "LDA": "wurtzite", "HSE06": "wurtzite"}, "changes": {"from": "AlN, stress-free", "the layered hexagonal (held flat) phase's energy over the wurtzite phase's, in meV per formula unit": {"r²SCAN+rVV10": -3.2, "r²SCAN": -3.4, "PBEsol": -4.6, "LDA": -4.7, "HSE06": -3.3, "methods_agree_on_the_sign": "yes"}, "the rock salt phase's energy over the wurtzite phase's, in meV per formula unit": {"r²SCAN+rVV10": 9.8, "r²SCAN": 10.0, "PBEsol": 9.1, "LDA": 9.0, "HSE06": 12.5, "methods_agree_on_the_sign": "yes"}, "the zinc blende phase's energy over the wurtzite phase's, in meV per formula unit": {"r²SCAN+rVV10": 5.8, "r²SCAN": 5.7, "PBEsol": 5.4, "LDA": 5.5, "HSE06": 5.6, "methods_agree_on_the_sign": "yes"}, "the wurtzite phase's gap, in eV": {"r²SCAN+rVV10": -0.44, "r²SCAN": -0.43, "PBEsol": -0.38, "LDA": -0.41, "HSE06": -0.38, "methods_agree_on_the_sign": "yes"}, "the wurtzite phase's last filled and first empty levels, in eV": {"HSE06": [0.2, -0.17]}}, "phases": {"wurtzite": {"search": "PET-MAD relaxed 91 starts, of which 91 kept this phase, and r²SCAN+rVV10 refined 6.", "r²SCAN+rVV10": {"a_A": 3.117, "c_A": 4.981, "c_over_a": 1.598, "mean_u": 0.3825, "least_and_most_buckling_of_a_column_A": [0.38, 0.62], "volume_per_cation_site_A3": 20.96, "by_element": {"Al": {"coordination": 4.0, "bond_A": 1.89, "bader_charge_e": 2.5}, "Ca": {"coordination": 4.0, "bond_A": 2.199, "bader_charge_e": 1.43}, "N": {"coordination": 4.0, "bond_A": 1.891, "bader_charge_e": -2.49}, "O": {"coordination": 3.5, "bond_A": 1.898, "bader_charge_e": -1.74}}}, "r²SCAN": {"a_A": 3.12, "c_A": 4.988}, "PBEsol": {"a_A": 3.126, "c_A": 4.99}, "LDA": {"a_A": 3.101, "c_A": 4.952}, "gap_eV": {"r²SCAN+rVV10": 4.45, "r²SCAN": 4.47, "PBEsol": 3.73, "LDA": 4.01, "HSE06": 5.25}, "lowest_sites_found": [{"what": "O", "bonded_sites": ["Al", "Al", "Al", "Ca"], "nearest_dopant_A": 1.9}]}, "layered hexagonal (held flat)": {"r²SCAN+rVV10": {"a_A": 3.299, "c_A": 4.162, "c_over_a": 1.261, "mean_u": 0.5, "least_and_most_buckling_of_a_column_A": [0.0, 0.0], "volume_per_cation_site_A3": 19.62, "by_element": {"Al": {"coordination": 4.6, "bond_A": 1.945, "bader_charge_e": 2.53}, "Ca": {"coordination": 5.0, "bond_A": 2.187, "bader_charge_e": 1.4}, "N": {"coordination": 4.6, "bond_A": 1.947, "bader_charge_e": -2.52}, "O": {"coordination": 3.2, "bond_A": 1.901, "bader_charge_e": -1.74}}}, "r²SCAN": {"a_A": 3.303, "c_A": 4.168}, "PBEsol": {"a_A": 3.311, "c_A": 4.168}, "LDA": {"a_A": 3.286, "c_A": 4.127}, "gap_eV": {"r²SCAN+rVV10": 3.85, "r²SCAN": 3.87, "PBEsol": 3.18, "LDA": 3.45, "HSE06": 4.59}, "last_filled_and_first_empty_levels'_shifts_from_the_wurtzite_phase_eV": {"HSE06": [0.97, 0.31]}}, "rock salt": {"search": "PET-MAD relaxed 91 starts, of which 91 kept this phase, and r²SCAN+rVV10 refined 7.", "r²SCAN+rVV10": {"a_A": 4.054, "volume_per_cation_site_A3": 16.65, "by_element": {"Al": {"coordination": 6.0, "bond_A": 2.021, "bader_charge_e": 2.54}, "Ca": {"coordination": 6.0, "bond_A": 2.185, "bader_charge_e": 1.37}, "N": {"coordination": 5.9, "bond_A": 2.023, "bader_charge_e": -2.54}, "O": {"coordination": 5.4, "bond_A": 2.067, "bader_charge_e": -1.75}}}, "r²SCAN": {"a_A": 4.058}, "PBEsol": {"a_A": 4.064}, "LDA": {"a_A": 4.03}, "gap_eV": {"r²SCAN+rVV10": 5.28, "r²SCAN": 5.26, "PBEsol": 4.31, "LDA": 4.45, "HSE06": 5.86}, "last_filled_and_first_empty_levels'_shifts_from_the_wurtzite_phase_eV": {"HSE06": [0.66, 1.26]}, "lowest_sites_found": [{"what": "O", "bonded_sites": ["Al", "Al", "Al", "Al", "Al", "Ca"], "nearest_dopant_A": 2.0}]}, "zinc blende": {"search": "PET-MAD relaxed 91 starts, of which 91 kept this phase, and r²SCAN+rVV10 refined 2.", "r²SCAN+rVV10": {"a_A": 4.381, "volume_per_cation_site_A3": 21.02, "by_element": {"Al": {"coordination": 4.0, "bond_A": 1.891, "bader_charge_e": 2.49}, "Ca": {"coordination": 4.0, "bond_A": 2.189, "bader_charge_e": 1.42}, "N": {"coordination": 4.0, "bond_A": 1.892, "bader_charge_e": -2.48}, "O": {"coordination": 3.5, "bond_A": 1.91, "bader_charge_e": -1.74}}}, "r²SCAN": {"a_A": 4.386}, "PBEsol": {"a_A": 4.392}, "LDA": {"a_A": 4.357}, "gap_eV": {"r²SCAN+rVV10": 3.32, "r²SCAN": 3.36, "PBEsol": 2.67, "LDA": 2.71, "HSE06": 4.02}, "last_filled_and_first_empty_levels'_shifts_from_the_wurtzite_phase_eV": {"HSE06": [0.12, -1.11]}, "lowest_sites_found": [{"what": "O", "bonded_sites": ["Al", "Al", "Al", "Ca"], "nearest_dopant_A": 1.9}]}}, "r²SCAN+rVV10_structure_of_the_wurtzite_phase": {"cell_A": [[9.351, 0.0, 0.0], [0.0, 10.797, 0.0], [0.0, 0.0, 9.963]], "fractional_positions": {"Al": "0.9980 0.0008 0.0009; 0.1659 0.2515 0.0003; 0.0006 0.1674 0.2498; 0.1660 0.4176 0.2504; 0.9924 0.9998 0.5004; 0.1683 0.2565 0.4999; 0.0019 0.1669 0.7493; 0.1672 0.4177 0.7500; 0.9997 0.4997 0.9995; 0.1662 0.7474 0.0010; 0.9977 0.6651 0.2498; 0.1613 0.9137 0.2392; 0.9974 0.4995 0.5008; 0.1608 0.7421 0.4998; 0.9992 0.6669 0.7501; 0.1676 0.9168 0.7589; 0.3343 0.0006 0.0000; 0.5020 0.2517 0.0003; 0.3338 0.1730 0.2481; 0.5012 0.4174 0.2505; 0.5009 0.2554 0.4995; 0.3344 0.1678 0.7557; 0.5004 0.4174 0.7498; 0.3337 0.5000 0.0000; 0.5007 0.7484 0.0002; 0.3341 0.6661 0.2499; 0.5051 0.9138 0.2482; 0.3339 0.5012 0.4993; 0.5055 0.7477 0.4998; 0.3340 0.6675 0.7491; 0.5011 0.9166 0.7557; 0.6681 0.0009 0.0000; 0.8337 0.2496 0.9999; 0.6668 0.1668 0.2503; 0.8334 0.4159 0.2496; 0.6683 0.9984 0.4999; 0.8342 0.2486 0.4999; 0.6669 0.1668 0.7493; 0.8339 0.4159 0.7504; 0.6674 0.4999 0.9997; 0.8332 0.7503 0.9999; 0.6669 0.6656 0.2504; 0.8314 0.9168 0.2506; 0.6695 0.4991 0.5008; 0.8315 0.7497 0.4998; 0.6673 0.6663 0.7502; 0.8337 0.9165 0.7498", "Ca": "0.3284 0.9988 0.4934", "N": "0.9976 0.0008 0.1912; 0.1641 0.2520 0.1893; 0.0038 0.1646 0.4415; 0.1641 0.4224 0.4411; 0.0032 0.9988 0.6896; 0.1679 0.2510 0.6917; 0.0004 0.1663 0.9401; 0.1667 0.4177 0.9405; 0.9992 0.4999 0.1901; 0.1657 0.7469 0.1914; 0.9959 0.6643 0.4406; 0.9998 0.5005 0.6915; 0.1661 0.7522 0.6892; 0.9996 0.6665 0.9406; 0.1643 0.9151 0.9493; 0.3317 0.9996 0.1992; 0.5032 0.2518 0.1893; 0.3341 0.1928 0.4320; 0.5028 0.4219 0.4411; 0.3335 0.0001 0.7177; 0.5004 0.2509 0.6916; 0.3339 0.1694 0.9471; 0.5004 0.4179 0.9404; 0.3335 0.4997 0.1913; 0.5001 0.7469 0.1893; 0.3322 0.6700 0.4413; 0.5235 0.9041 0.4322; 0.3336 0.5011 0.6903; 0.5010 0.7502 0.6918; 0.3329 0.6667 0.9401; 0.5025 0.9154 0.9471; 0.6684 0.0015 0.1891; 0.8340 0.2496 0.1911; 0.6670 0.1666 0.4417; 0.8342 0.4141 0.4407; 0.6673 0.9999 0.6918; 0.8348 0.2493 0.6905; 0.6673 0.1671 0.9400; 0.8338 0.4160 0.9409; 0.6678 0.4997 0.1902; 0.8329 0.7505 0.1909; 0.6698 0.6626 0.4409; 0.8342 0.9161 0.4411; 0.6681 0.4997 0.6916; 0.8334 0.7502 0.6907; 0.6677 0.6663 0.9406; 0.8340 0.9167 0.9401", "O": "0.1354 0.8998 0.4274"}}, "run_times": ["one phase's search with PET-MAD, and its r²SCAN+rVV10 relaxations in our DFT code, 6 runs (96 atoms): 222 to 458 s each on 8 vCPUs (AMD EPYC 9755, Intel Xeon).", "one route's r²SCAN+rVV10 relaxations and elastic bands in our DFT code, with starts and steps from PET-MAD (96 atoms): 497 s on 8 vCPUs (AMD EPYC 9755).", "r²SCAN+rVV10 single points in our DFT code, with a search for lower electronic states and Bader charges (96 atoms): 344 s on 8 vCPUs (AMD EPYC 9755).", "the phases, bands and saddle relaxed again in r²SCAN, in our DFT code, with steps from PET-MAD (96 atoms): 298 s on 8 vCPUs (AMD EPYC 9755).", "r²SCAN single points in our DFT code, with a search for lower electronic states (96 atoms): 77 s on 8 vCPUs (AMD EPYC 9755).", "the phases, bands and saddle relaxed again in PBEsol, in our DFT code, with steps from PET-MAD (96 atoms): 388 s on 8 vCPUs (Intel Xeon 6975P-C).", "PBEsol single points in our DFT code, with a search for lower electronic states (96 atoms): 74 s on 8 vCPUs (AMD EPYC 9755).", "the phases, bands and saddle relaxed again in LDA, in our DFT code, with steps from PET-MAD (96 atoms): 405 s on 8 vCPUs (Intel Xeon 6975P-C).", "LDA single points in our DFT code, with a search for lower electronic states (96 atoms): 60 s on 8 vCPUs (AMD EPYC 9755).", "HSE06 single points in our DFT code, with a search for lower electronic states (96 atoms): 30 s on one H100."]}